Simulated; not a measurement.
{"formula": "SrN", "space_group": "C2/m", "property": "lattice thermal conductivity", "of": {"temperature_K": 600}, "method": {"name": "the phonons' Boltzmann equation with three-phonon, four-phonon and isotope scattering but none by spins, and wave-like tunnelling between branches, on forces from r²SCAN", "program": "The DFT code, phono3py 4.13 and FourPhonon 1.3, with our own scripts for the force constants", "known_error": "In our tests near 300 K, some in PBEsol, crystals that were too anharmonic for this method or had imaginary modes came out at 0.3 to 4 times the measured value."}, "notes": ["An element's sites are numbered in the order in which the structure lists them.", "Wavevectors q are in the reciprocal axes of the conventional cell.", "The remaining notes are on the crystal's structure and ground state.", "r²SCAN can choose the wrong magnetic order, or give one to a crystal that really has none."], "caution": "Some of these results are doubtful; see the notes after them.", "structure": {"cell": {"a": 13.492, "b": 3.79, "c": 6.705, "beta": 94.38}, "sites": [["Sr", "4i", 0.144, 0, 0.4115], ["Sr", "4i", 0.346, 0, 0.1121], ["N", "4i", 0.2545, 0, 0.7516], ["N", "4i", 0.4781, 0, 0.4156]], "relaxed_in": "r²SCAN", "starting_structure": "a measured one from the Crystallography Open Database"}, "values": {"conductivity_W_per_m_K": null}, "ground_state": {"method": "r²SCAN", "program": "dft", "energy_above_hull_meV_per_atom": 0, "magnetic_order": "antiferromagnetic"}, "notes_on_the_results": {"notes": ["The conductivity isn't settled, since the calculation gives its phonons a mean width of 11.8% of their frequencies, which is too wide for the method, whose limit is 8%. That width may be the method's error, since the crystal has stiff bonds, with phonons up to 1476 cm⁻¹, and where such bonds swing, as in a molecular ion, this method can overstate four-phonon scattering. Without four-phonon scattering, whose calculated rates are unsure once they are so high, the mean width would be 5.9%. The fitted force constants give no imaginary phonon.", "The solution itself came to 2.23 W/(m K), as a mean over directions. That and the figures below may be far off, and count as no values. In our tests, crystals that were too anharmonic mostly came out at 0.4 to 0.9 times their measured conductivities, but CuI at 4 times. The force constants were fitted to the forces in 86 randomly displaced supercells, without the long-range forces of Born charges, which couldn't be calculated.", "By direction, the solution came to 1.48 W/(m K) along a, 2.95 along b and 2.22 along c, and its principal values are 1.36, 2.39 and 2.95. The lowest lies 20° from a.", "The forces are those of the antiferromagnetic state that was calculated, at 0 K. Its spins then have less symmetry than the crystal, so the fit averages the force constants over their domains, and misses the harmonic forces by 1.7%. Heat that the spins carry is left out, and so is their scattering of phonons. That scattering would lower the lattice's part, above all where the spins are disordered. In our test at 300 K, MnF₂, MnO and MnTe, and NiO and Fe₂O₃ with a U, came out at 0.7 to 1.4 times their measured conductivities, but Cr₂O₃ at 3.4 times.", "The heat capacity is 1.84 MJ/(m³ K). In displacements as large as classical thermal motion's, the cubic forces are 29% of the harmonic ones. The strongest bonds set that figure, which says little of a loosely held atom. Over all the modes, most of which carry little heat, the phonons' widths are on average 11.8% of their frequencies, and would be 5.9% without four-phonon scattering. Four-phonon collisions make 10% of the scattering of those that carry the heat.", "Half of the heat is carried by phonons below 54 cm⁻¹, and nine tenths below 134, in a spectrum that reaches 1476 and whose widest gap runs from 428 to 1420. Half is carried by free paths of over 14 nm, in modes that hold 1.5% of the heat capacity. Half is carried by phonons that are faster than 2.5 km/s, and half by those that live longer than 5.4 ps. These medians follow whichever modes still carry the heat, so more scattering can raise them. Those figures are of the mean over directions. In the worst one, half of the heat is carried by modes that hold 0.40% of the heat capacity, and the carriers' velocities have a median component that way of 1.8 km/s, and their lifetimes a median of 8.8 ps. In the best, those are 2.1%, 1.9 km/s and 3.2 ps.", "By frequency, in steps of 20 cm⁻¹ from zero, the shares of the heat are 7, 27, 23, 13, 12, 6, 4, 3 and 2%, with 4% above 180. By branch, counted from the lowest at each wavevector, the first 6 carry 24, 28, 27, 4, 2 and 2%, and the other 18 together 13%.", "These are the 8 modes with the largest shares of the heat on this mesh of 1,350 wavevectors, each with its number of equivalent wavevectors, its frequency, speed and lifetime, and their joint share: branch 3 at q = (1/5, 0, 0), ×2, 23 cm⁻¹, 4.7 km/s, 46 ps, 3.0%; branch 3 at q = (0, 1/15, 0), ×2, 28 cm⁻¹, 4.7 km/s, 21 ps, 1.7%; branch 2 at q = (1/5, 1/15, 0), ×4, 23 cm⁻¹, 3.3 km/s, 27 ps, 1.7%; branch 3 at q = (0, 1/15, 1/9), ×4, 38 cm⁻¹, 4.5 km/s, 14 ps, 1.7%; branch 3 at q = (0, 0, 1/9), ×2, 29 cm⁻¹, 5.3 km/s, 16 ps, 1.5%; branch 2 at q = (0, 0, 1/9), ×2, 15 cm⁻¹, 2.8 km/s, 54 ps, 1.4%; branch 3 at q = (1/5, 1/15, 0), ×4, 33 cm⁻¹, 4.2 km/s, 10 ps, 1.1%; branch 1 at q = (0, 0, 1/9), ×2, 14 cm⁻¹, 2.4 km/s, 54 ps, 1.0%. The modes nearest Γ also stand for the longer waves that the mesh misses, so their shares, and those of the lowest frequencies, depend on the mesh.", "It would be the same with one isotope of each element, and 1% lower by relaxation times, which treat every collision as resisting the flow. Tunnelling between modes gives 12% of it, or 0.26 W/(m K), which is left out of the shares of the heat above. Our own correction for the longest sound waves, which phono3py's mesh samples poorly, gives 8% of the conductivity. In grains of 100 nm, whose walls scatter every phonon, it is 1.83 W/(m K), or 82% as much. Of the heat in those grains, tunnelling aside, half is carried below 62 cm⁻¹ and nine tenths below 142, and the lowest three branches carry 74%. With the bulk crystal's tunnelling, the conductivity within such a grain is 1.09 W/(m K) along a, 2.56 along b and 1.80 along c. Tunnelling isn't calculated again for the mean values with one isotope of each element and in grains, but is held at 0.26 W/(m K). No value is given without four-phonon scattering, since it came out over three times as high or unphysical, as can happen where a mode has almost no three-phonon decay on the mesh.", "By the fitted force constants, the lowest optical mode at Γ is 100 cm⁻¹, moving the atoms mostly along b, with 95% of its kinetic energy on Sr (52% on Sr2 and 44% on Sr1); and the lowest mode of the waves that double the cell, at q = (0, 0, 1/2), is 39 cm⁻¹, moving the atoms mostly along a, with 84% of its kinetic energy on Sr (60% on Sr1 and 24% on Sr2) and 16% on N (10% on N2). Under 40 cm⁻¹ the fit can be off by tens of cm⁻¹, and can hide a weak instability.", "At 600 K its phonons are strongly damped. Heat then also shifts their frequencies, which is left out, and can change the value by a third or more. The widths and the four-phonon share may be too high, and the conductivity too low, since the crystal has stiff bonds, with phonons up to 1476 cm⁻¹, and where such bonds swing, as in a molecular ion, this method can overstate four-phonon scattering.", "A separate calculation of its harmonic spectrum, by frozen waves, found no imaginary mode at its own wavevectors.", "The remaining notes are on the crystal's structure and ground state.", "Where a spin is spread over several atoms, as here, the gap in r²SCAN was typically about half of HSE06's in our tests."]}, "run_times": {"this_property": ["Drawing of randomly displaced supercells: 2 s on 4 vCPUs (AMD EPYC).", "r²SCAN single point, 90 runs (spin-polarised): from 17 s (48 atoms, 6 k-points) to 2.1 min (80 atoms, 2×2×2 k-mesh) on 16 vCPUs (AMD EPYC), summing to 70 min.", "PBEsol single point (16 atoms, 36 k-points, spin-polarised): 15 s on 4 vCPUs (AMD EPYC).", "PBEsol single point (16 atoms, 140 k-points, spin-polarised): 19 s on 16 vCPUs (AMD EPYC).", "PBEsol relaxation (16 atoms, 60 k-points, spin-polarised, 6 steps): 8 s on 16 vCPUs (AMD EPYC).", "PBEsol single point with band energies, 3 runs (16 atoms, 140 k-points, spin-polarised): from 14 s (bands at 15 k-points) to 33 s (bands at 240 k-points) on 16 vCPUs (AMD EPYC), summing to 67 s.", "phono3py and FourPhonon, phonon Boltzmann transport with three-phonon scattering and randomly sampled four-phonon processes, after a fit of force constants to given forces (8 atoms, 1,350 three-phonon q-points): 4.5 min on 16 vCPUs (Intel Xeon).", "Together these used 20 vCPU-hours."]}}